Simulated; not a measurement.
{"formula": "TiCo2", "space_group": "P6_3/mmc", "property": "orbital make-up of the electronic states", "method": {"name": "r²SCAN, with Löwdin's projections of the states", "program": "our DFT code", "known_error": "In our tests on 61 crystals, our DFT code and VASP agreed within 0.05 eV on a centre and 1 point on a share nine times in ten, but another choice of orbitals often changes a share by 10 to 60% of itself, and typically moves a centre by 0.1 eV, or by 0.3 for an early metal's d and 0.7 for a metal's p."}, "notes": ["Our DFT code projects the states on free atoms' orbitals, made orthogonal by Löwdin's method, and our own script averages over energy, so counts and shares are approximate.", "A shell's centre is the mean energy of the middle 80% of its filled states, over all its element's atoms, and its marks are the means around their 10% and 90% points. Its count includes its share of the bonds, so a formally empty shell has one too.", "Energies are from the Fermi level, and states are counted down to −12 eV, or −17 for Ti 3d. A shell may have gaps between its marks, so its centre is a mean and needn't be a level. Weight in a distant band can pull a mark far out, and the centre too.", "Densities of states are of both spins, and are converged to about 5%, except beside narrow peaks and in dips. Those at the Fermi level are averaged over about 0.1 eV, so beside a steep edge they take in its tail.", "The rest of the states lies in shells that aren't named, such as most elements' outer s, or in no orbital, as between the atoms. Most metals' empty p shells aren't projected on, so their neighbours' counts and shares take in part of that weight.", "The remaining notes are on the crystal's structure and ground state.", "r²SCAN puts the magnetic metals Cr, Fe and Co too low in energy beside many of their compounds, so one that has been made can seem unstable, most of all where that element is among its competing phases.", "r²SCAN can give a metal moments that are too large, or that the real one lacks, and can choose the wrong order."], "caution": "The crystal's structure or ground state is in some doubt; see the notes after the results.", "structure": {"cell": {"a": 4.733, "c": 15.403}, "sites": [["Ti", "4e", 0, 0, 0.0942], ["Ti", "4f", "1/3", "2/3", 0.1554], ["Co", "4f", "1/3", "2/3", 0.6254], ["Co", "6g", 0.5, 0, 0], ["Co", "6h", 0.836, 0.672, 0.25]], "relaxed_in": "r²SCAN", "starting_structure": "a calculated one from the Materials Project"}, "values": {"filled_shells": {"Ti 3d": {"electrons_per_atom": 2.9, "centre_eV": -2.2, "lower_mark_eV": -4.5, "upper_mark_eV": -0.3}, "Co 3d": {"electrons_per_atom": 7.8, "centre_eV": -2.86, "lower_mark_eV": -4.6, "upper_mark_eV": -1.0}}, "states_at_the_fermi_level_per_eV_per_atom": 0.93, "mean_states_per_eV_per_atom_in_ranges_from_the_fermi_level": {"−1.5 to 0 eV": 0.78, "−0.3 to 0 eV": 0.9, "0 to 0.3 eV": 1.17, "0 to 1.5 eV": 1.43}, "shares_at_the_fermi_level_percent": {"Co 3d": 55, "Ti 3d": 35, "the rest": 10}, "states_at_the_fermi_level_per_eV_per_atom_of_its_element": {"Ti 3d": 0.98, "Co 3d": 0.77}}, "ground_state": {"method": "r²SCAN", "program": "our DFT code", "energy_above_hull_meV_per_atom": 50, "magnetic_order": "ferrimagnetic", "kind_of_order_is_decided_in_this_method": false}, "notes_on_the_results": {"notes": ["Within 1.5 eV of the Fermi level the density of states, per eV and atom and averaged over about 0.1 eV, is highest (2.15) at +0.80 eV. It stays above half of that from +0.12 to +1.08 eV. Within 1.5 eV of the Fermi level it is lowest (0.56) at −1.45 eV.", "The remaining notes are on the crystal's structure and ground state.", "The magnetic order is undecided, since a search that included doubled cells couldn't be completed, and an order in one may lie lower."]}, "run_times": {"this_property": ["Our DFT code, r²SCAN single point with density of states (24 atoms, 243 k-points, 1,280-point k-mesh for the density of states, spin-polarised): 2.3 min on 16 vCPUs (AMD EPYC)."]}}